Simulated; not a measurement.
{"formula": "BaV2O5", "space_group": "Pmmn", "property": "relaxed structure and formation energy", "method": {"name": "r²SCAN+U (U = 1 eV on V)", "program": "dft", "known_error": "On oxides and halides with a U in our tests, it missed measured formation enthalpies by 0.03 eV per atom and volumes by 1% on average. Its competing phases and elements may have used one too. Put on one zero, their energies agreed within 0.13 meV per atom in nine of ten, but about one magnetic run in fifty ended in another state."}, "notes": ["A learned potential took the relaxation's first steps, and DFT finished it. No distortion of lower symmetry was looked for, except any that an order of spins or orbitals brings, so the crystal may be unstable against one.", "The hull is built from a list of measured and predicted phases of these elements, in the same method. Most of those were relaxed by a learned potential and then loosely by DFT, which in a few left the potential's cell as it was.", "The energies of the metals with a U, and of O₂, F₂ and Cl₂, each have a shift that is fitted to measured formation enthalpies.", "A label such as O1 counts that element's sites, in the structure's order.", "The formation energy is relative to bcc Ba, V's fitted energy and O₂'s fitted energy.", "Our list of phases has no other structure of this formula, so none was compared.", "In our tests on six oxides and oxyhalides of Ti or V with one d electron, the gap in r²SCAN with a U was 0.1 to 0.7 eV too narrow in three, but about 0.8 too wide in the three whose measured gaps are only 0.1 to 0.2 eV.", "r²SCAN+U can choose the wrong magnetic order, or give one to a crystal that really has none.", "A U can give moments to a compound with one d electron that really has none, as it does the metal SrVO₃, and VO₂, whose ions really pair."], "caution": "Some of these results are doubtful; see the notes after them.", "structure": {"origin_choice": 2, "cell": {"a": 3.852, "b": 10.876, "c": 5.546}, "sites": [["Ba", "2a", 0.25, 0.25, 0.112], ["V", "4e", 0.25, 0.5947, 0.4026], ["O", "2b", 0.25, 0.75, 0.5597], ["O", "4e", 0.25, 0.0739, 0.506], ["O", "4e", 0.25, 0.6086, 0.1066]], "relaxed_in": "r²SCAN+U (U = 1 eV on V)", "before_relaxation": {"source": "a guess, made by putting other elements into another crystal's structure, and relaxing or resizing it with learned potentials", "space_group": "Pmmn", "origin_choice": 2, "cell": {"a": 3.837, "b": 10.93, "c": 5.538}, "sites": [["Ba", "2a", 0.25, 0.25, 0.1117], ["V", "4e", 0.25, 0.5946, 0.4021], ["O", "2b", 0.25, 0.75, 0.5594], ["O", "4e", 0.25, 0.0736, 0.5062], ["O", "4e", 0.25, 0.6095, 0.103]]}}, "values": {"formation_energy_eV_per_atom": -2.784, "energy_above_hull_meV_per_atom": 37, "band_gap_eV": 1.72, "gap_is_direct": false, "least_direct_gap_eV": 1.83, "density_g_per_cm3": 4.56, "volume_Å3_per_atom": 14.52, "magnetic_order": "antiferromagnetic", "kind_of_order_is_decided_in_this_method": true, "net_moment_μB_per_formula_unit": 0.0, "dimensions_of_bonding": 3, "is_polar": false, "nearest_neighbours_Å": {"V–O": 1.65, "Ba–O": 2.65}, "neighbours": {"Ba": "8 O (2 at 2.65, 4 at 2.75 and 2 at 2.91 Å)", "V": "5 O (1 at 1.65 and 4 at 1.90 to 2.00 Å) [VO₅ square pyramid]", "O1": "2 V at 1.90 Å (125° apart) and 2 Ba at 2.65 Å", "O2": "3 V (1 at 1.92 and 2 at 2.00 Å) and 1 Ba at 2.91 Å", "O3": "1 V at 1.65 Å and 2 Ba at 2.75 Å"}, "shortest_distances_of_other_pairs_Å": {"V–V": 3.02, "Ba–V": 3.72, "Ba–Ba": 3.85}, "lowest_mixture_of_other_formulas": [{"formula": "V3O5", "space_group": "P-1", "share_of_atoms": 0.4, "formation_energy_eV_per_atom": -2.519, "structure_is_from": "the Materials Project"}, {"formula": "Ba3V2O8", "space_group": "R-3m", "share_of_atoms": 0.325, "formation_energy_eV_per_atom": -3.077, "structure_is_from": "the Materials Project"}, {"formula": "Ba2V2O7", "space_group": "P-1", "share_of_atoms": 0.275, "formation_energy_eV_per_atom": -2.956, "structure_is_from": "the Materials Project"}], "energy_above_that_mixture_meV_per_atom": 37}, "notes_on_the_results": {"notes": ["The relaxed crystal is itself among the listed phases, one built by analogy with a form of CaV₂O₅.", "Occupations of the d shells' natural orbitals, out of 1 for each spin, with U = 1 eV on V: V, majority 0.98, 0.35, 0.31, 0.27, 0.26 and minority 0.30, 0.25, 0.24, 0.21, 0.11.", "The electrons with a U may settle in several states, and this is the lowest that a search found in this cell.", "The band gap is indirect, from the zone-boundary point k = (0.5, 0, 0) to a point near k = (0.28, 0, 0). The least direct gap lies at a point near k = (0.32, 0.12, 0.03). Here k is in the reciprocal axes of the conventional cell."]}, "run_times": {"relaxation_and_ground_state": ["The learned potential PET-OMat, first guess at the structure, which DFT may not use (16 atoms): 9 s on 4 vCPUs (AMD EPYC).", "r²SCAN+U single point, 16 runs: from 6 s (16 atoms, 40 k-points, light settings) to 23 s (32 atoms, 20 k-points, spin-polarised, light settings) on 4 vCPUs (AMD EPYC), summing to 4.2 min.", "r²SCAN+U single point, 10 runs (spin-polarised): from 8 s to 24 s (both of those: 32 atoms, 24 k-points, light settings) on 16 vCPUs, summing to 1.9 min.", "r²SCAN+U search for the lowest filling of the orbitals, 2 runs (16 atoms, 18 k-points, spin-polarised, light settings): 11 to 28 s each on 4 vCPUs (AMD EPYC).", "r²SCAN+U relaxation, 2 runs (16 atoms, spin-polarised): 12 s (32 k-points, 7 steps) and 13 s (40 k-points, 6 steps) on 16 vCPUs (AMD EPYC).", "r²SCAN+U single point with band energies, 3 runs (16 atoms, 180 k-points, spin-polarised): from 12 s (bands at 29 k-points) to 19 s (bands at 110 k-points) on 16 vCPUs (AMD EPYC), summing to 45 s.", "Together these used 69 vCPU-minutes."]}}